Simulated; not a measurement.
{"guest": "Sn", "face": "C54-TiSi₂(131)", "about": "Sn in place of Si, from the face inwards. That bears on whether it gathers at the face of a growing film of TiSi2, or is buried in it. The face was cut from the crystal with a = 4.81, b = 8.27, c = 8.54 Å, with Si and Ti outermost.", "method": "Plane-wave PAW DFT in VASP 6.6.1, with its usual datasets at 450 eV. rev-vdW-DF2 made the structures, from the proposals of the learned potential PET-MAD. RPBE, BEEF-vdW and r²SCAN+rVV10 are single points on those, with all lengths scaled to each one's own lattice. The face is an ideal one, in a small cell with no other defect, and energies are electronic unless they say otherwise. The slab is Ti20Si40, 9.8 Å thick with its lowest 18 atoms held, in a cell of 0.74 nm² by 23.3 Å. Its k-mesh is 3×2 shifted for structures and 4×4 shifted for energies, which are extrapolated from a Gaussian smearing of 0.2 eV, and have a dipole correction. The slab's runs have no spin, and each state was tested for a magnet from one start in rev-vdW-DF2. Against rev-vdW-DF2's, lengths are +0.7% in RPBE, -0.1% in BEEF-vdW, -0.4% in r²SCAN+rVV10. The guest is counted from solid α-Sn, and the atom that it replaces from solid Si, which needn't be in equilibrium with this compound.", "search": "One Si atom was replaced in each of 4 of its planes. At each site, PET-MAD relaxed 32 starts up to 1.5 Å off the site, and DFT the lowest one or two that stayed within 2.4 Å of it and left the other atoms on theirs. Any structure in which whole planes of the film had slid was set aside, even if lower, since these values are for the unfaulted film. The guest may be lower between the atoms, on top of the face, or where a neighbour has filled the site, none of which is sought here, and nor is any barrier.", "known_errors": ["Our check against measurements, mostly quoted ones, had only lone atoms in pure metals, with no halogen and only two on a lattice site. It added the interstitials' zero-point energies. For the deepest H's energy against the enthalpy of solution in the bulk, in 14 cases (H), rev-vdW-DF2 was off by a mean 0.11 eV (24% of their mean size), and by 21% in the changes between them, which met our mark. The first figure is 42% in RPBE, 52% in BEEF-vdW and 23% in r²SCAN+rVV10. For the face's state against the deepest, beside the enthalpy of segregation, in 15 cases (C, S, Si and H), rev-vdW-DF2 was off by a mean 0.29 eV (23% of their mean size), and by 56% in the changes between them, which missed our mark. The first figure is 25% in RPBE, 25% in BEEF-vdW and 30% in r²SCAN+rVV10. Those on a lattice site were off by 0.70 eV (50%) and 0.75 eV (79%), against measurements that we had marked beforehand as weak.", "In random samples, the differences between a case's states and tops moved by a mean 0.01 eV (1% of their mean size) and at most 0.10 eV, in 174 cases, with two more k-points each way in rev-vdW-DF2. Lone atoms' formation energies then moved by a mean 0.01 eV (1% of their mean size) and at most 0.14 eV, in 171 cases. The Bader charges' grid wasn't tested.", "Our DFT code, a second code with its own datasets, differed on the energies between states and tops by a mean 0.02 eV (1% of their mean size) and at most 0.14 eV, in 122 cases, and in r²SCAN+rVV10 by a mean 0.02 eV (1% of their mean size) and at most 0.15 eV, in 122 cases. It didn't repeat the formation energies.", "On lattice sites, a larger slab moved those differences in rev-vdW-DF2 by a mean 0.11 eV (13% of their mean size) and at most 0.53 eV, in 18 cases, and the formation energies by a mean 0.09 eV (5% of their mean size) and at most 0.59 eV, in 20 cases.", "Between the atoms, a larger slab moved those differences in rev-vdW-DF2 by a mean 0.08 eV (4% of their mean size) and at most 0.37 eV, in 9 cases, and the formation energies by a mean 0.05 eV (4% of their mean size) and at most 0.20 eV, in 9 cases.", "With three times the starts, on the same potential, 1 of 119 states and 1 of 15 tops were new or over 0.05 eV lower."], "sites": [{"site_under_the_outermost_atoms_Å": 0.0, "the_guest_lies": "in the site", "formation_energy_eV": {"rev-vdW-DF2": -0.12, "RPBE": -0.02, "BEEF-vdW": -0.06, "r²SCAN+rVV10": -0.09, "range": "0.10 eV, of values near zero", "signs": "too near zero to tell"}, "energy_over_that_at_4.6_Å_eV": {"rev-vdW-DF2": -1.41, "RPBE": -1.45, "BEEF-vdW": -1.58, "r²SCAN+rVV10": -1.44, "range": "0.17 eV, 12% of their mean size", "signs": "agree"}, "in_rev-vdW-DF2": {"move_off_the_site_Å": 0.65, "height_over_the_clean_face's_outermost_atoms_Å": 0.63, "nearest_neighbours_Å": {"Ti": [2.76, 2.83, 3.03, 3.18], "Si": [2.79, 2.92, 3.12, 3.35]}, "bader_charge_e": -0.33, "largest_move_of_a_film_atom_Å": 0.14, "it_and_its_neighbours_Å": "Sn 0.00 0.00 0.63; Ti 0.92 2.29 -0.61; Si -2.68 -0.08 -0.12; Ti -1.19 -2.23 -0.63; Si 1.46 -2.16 -0.67; Ti 2.94 -0.14 -0.07; Si -1.79 2.28 -0.53; Ti -1.18 0.52 -2.27; Si 1.54 0.50 -2.30"}}, {"site_under_the_outermost_atoms_Å": 0.5, "the_guest_lies": "in the site", "formation_energy_eV": {"rev-vdW-DF2": 0.34, "RPBE": 0.44, "BEEF-vdW": 0.46, "r²SCAN+rVV10": 0.35, "range": "0.12 eV, 30% of their mean size", "signs": "agree"}, "energy_over_that_at_4.6_Å_eV": {"rev-vdW-DF2": -0.95, "RPBE": -0.99, "BEEF-vdW": -1.05, "r²SCAN+rVV10": -1.0, "range": "0.10 eV, 10% of their mean size", "signs": "agree"}, "in_rev-vdW-DF2": {"move_off_the_site_Å": 0.48, "height_over_the_clean_face's_outermost_atoms_Å": -0.07, "nearest_neighbours_Å": {"Si": [2.64, 2.73, 2.97, 3.08, 3.19], "Ti": [2.72, 2.86, 2.88, 3.12]}, "bader_charge_e": -0.17, "largest_move_of_a_film_atom_Å": 0.32, "it_and_its_neighbours_Å": "Sn 0.00 0.00 -0.07; Si -0.73 -2.52 0.17; Ti -1.54 2.24 -0.02; Si 1.54 2.25 0.00; Ti 0.72 -1.68 -2.27; Ti 2.83 0.05 -0.60; Si -2.91 0.14 -0.64; Si 2.07 -2.28 -0.01; Ti -1.34 0.69 -2.80; Si 1.41 0.69 -2.85"}}, {"site_under_the_outermost_atoms_Å": 2.8, "the_guest_lies": "in the site", "formation_energy_eV": {"rev-vdW-DF2": 1.36, "RPBE": 1.49, "BEEF-vdW": 1.59, "r²SCAN+rVV10": 1.43, "range": "0.23 eV, 16% of their mean size", "signs": "agree"}, "energy_over_that_at_4.6_Å_eV": {"rev-vdW-DF2": 0.07, "RPBE": 0.06, "BEEF-vdW": 0.07, "r²SCAN+rVV10": 0.08, "range": "0.02 eV, of values near zero", "signs": "agree"}, "in_rev-vdW-DF2": {"move_off_the_site_Å": 0.04, "height_over_the_clean_face's_outermost_atoms_Å": -2.78, "nearest_neighbours_Å": {"Si": [2.64, 2.66, 2.84, 2.85, 2.88, 3.18, 3.19], "Ti": [2.66, 2.68, 2.79, 2.8, 2.88]}, "bader_charge_e": -0.27, "largest_move_of_a_film_atom_Å": 0.27, "it_and_its_neighbours_Å": "Sn 0.00 0.00 -2.78; Si 1.43 2.15 -2.27; Ti 0.70 -1.77 -4.63; Si -0.82 -2.47 -2.20; Ti -1.46 2.18 -2.24; Ti -1.45 -0.65 -0.49; Ti 2.80 0.03 -2.79; Si 1.29 -0.61 -0.33; Si -2.84 0.07 -2.86; Ti -1.41 0.67 -5.20; Si 1.38 0.65 -5.22; Si -0.09 1.48 0.02; Si 2.06 -2.36 -2.19"}}, {"site_under_the_outermost_atoms_Å": 4.6, "the_guest_lies": "in the site", "formation_energy_eV": {"rev-vdW-DF2": 1.29, "RPBE": 1.43, "BEEF-vdW": 1.51, "r²SCAN+rVV10": 1.35, "range": "0.22 eV, 16% of their mean size", "signs": "agree"}, "in_rev-vdW-DF2": {"move_off_the_site_Å": 0.05, "height_over_the_clean_face's_outermost_atoms_Å": -4.53, "nearest_neighbours_Å": {"Ti": [2.64, 2.64, 2.8, 2.83, 2.87], "Si": [2.68, 2.69, 2.81, 2.84, 2.88, 3.19, 3.21]}, "bader_charge_e": -0.27, "largest_move_of_a_film_atom_Å": 0.2, "it_and_its_neighbours_Å": "Sn 0.00 0.00 -4.53; Ti 0.72 2.45 -5.17; Ti -1.43 -2.12 -5.18; Si 1.47 -2.15 -5.18; Si -0.78 1.82 -2.72; Ti 2.80 -0.02 -4.54; Si 1.37 -0.68 -2.18; Ti -1.43 -0.62 -2.17; Si -2.84 -0.01 -4.58; Ti -1.41 0.65 -6.94; Si 1.37 0.68 -6.97; Si -2.07 2.36 -5.12; Si 2.07 1.71 -2.78"}}], "run_times": ["rev-vdW-DF2 single points on a crystal at several volumes in VASP, 3 runs (2 to 6 atoms): 395 to 784 s each on 16 vCPUs (AMD EPYC).", "RPBE single points on a crystal at several volumes in VASP, 3 runs (2 to 6 atoms): 23 to 281 s each on 16 vCPUs (AMD EPYC, Intel Xeon).", "BEEF-vdW single points on a crystal at several volumes in VASP, 3 runs (2 to 6 atoms): 395 to 917 s each on 16 vCPUs (AMD EPYC, Intel Xeon).", "r²SCAN+rVV10 single points on a crystal at several volumes in VASP, 3 runs (2 to 6 atoms): 303 to 1,004 s each on 16 vCPUs (AMD EPYC).", "a search with the learned potential PET-MAD, 5 runs (60 atoms): 52 to 72 s each on 16 vCPUs (AMD EPYC).", "rev-vdW-DF2 relaxation of a slab in VASP, with the learned potential PET-MAD choosing the steps, 6 runs (60 atoms): 890 to 1,808 s each on 16 vCPUs (AMD EPYC, Intel Xeon).", "rev-vdW-DF2 single point on a slab in VASP, with Bader's charges by critic2, 5 runs (60 atoms): 597 to 3,568 s each on 16 vCPUs (AMD EPYC, Intel Xeon).", "RPBE, BEEF-vdW and r²SCAN+rVV10 single points on a slab in VASP, 5 runs (60 atoms): 2,307 to 4,416 s each on 16 vCPUs (AMD EPYC).", "rev-vdW-DF2 test for spin in VASP, 5 runs (60 atoms): 1,679 to 2,774 s each on 16 vCPUs (AMD EPYC, Intel Xeon)."]}